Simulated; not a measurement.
{"formula": "Ca8Rh2Au", "space_group": "Cm", "property": "Bader charges", "method": {"name": "r²SCAN, with Bader's analysis of the density", "program": "our DFT code", "known_error": "In our tests on over 100 crystals, our DFT code's and VASP's mean charges of an element differed by 0.01 e in the median, and by about 0.3 e at most, in perchlorates, where our DFT code's match a calculation with all the electrons."}, "notes": ["Sites are numbered by element in the order of the structure's list, and are given only where an element's atoms differ by 0.05 e or more.", "A Bader charge is not an oxidation state: in a salt it's usually smaller, and in an alloy it also counts how the atoms share the space.", "Our own script averages the atoms' charges, and gives any maximum of the density on a bond between two like atoms of a non-metal or metalloid to those atoms.", "Electrons between the atoms, as in an electride, count as an atom's unless the density has a maximum there.", "The values leave out spin–orbit coupling."], "values": {"mean_charges_e": {"Ca": 1.12, "Rh": -3.28, "Au": -2.44}, "charges_of_unlike_sites_e": {"Ca1": 1.17, "Ca2": 1.19, "Ca3": 1.2, "Ca4": 1.04, "Ca5": 1.08}, "mean_basin_volumes_Å3": {"Ca": 19.7, "Rh": 59.1, "Au": 55.0}}, "structure": {"cell": {"a": 8.756, "b": 12.921, "c": 6.109, "beta": 106.96}, "sites": [["Ca", "2a", 0, 0, 0], ["Ca", "2a", 0.262, 0, 0.5957], ["Ca", "4b", 0.1256, 0.2767, 0.7883], ["Ca", "4b", 0.3328, 0.3646, 0.3778], ["Ca", "4b", 0.4244, 0.1364, 0.1924], ["Rh", "4b", 0.1318, 0.1861, 0.297], ["Au", "2a", 0.6251, 0, 0.9678]], "relaxed_in": "r²SCAN", "starting_structure": "a calculated one from the Alexandria database"}, "ground_state": {"method": "r²SCAN", "program": "our DFT code", "energy_above_hull_meV_per_atom": 62, "magnetic_order": "none"}, "run_times": {"this_property": ["Our DFT code, r²SCAN single point with Bader charges (11 atoms, 288 k-points): 25 s on 16 vCPUs (AMD EPYC)."]}}